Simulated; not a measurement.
{"formula": "Mg3CdTe4", "space_group": "P-43m", "property": "point defect", "of": {"defect": "Te vacancy"}, "method": {"name": "HSE06 supercell at one k-point, with the atoms relaxed from where r²SCAN+rVV10 left them after a search in PBEsol, and corrected for its size, with r²SCAN+rVV10's changes of energy in a larger supercell of 96 atoms", "program": "VASP 6.6.1, with our DFT code for the band gap and the permittivities, and pydefect 0.10.1 for the correction", "known_error": "Seven anion vacancies' levels were 0.5 eV from measured ones on average; those tests had no larger supercell and no relaxation in the hybrid."}, "notes": ["Charges from +2 to −2 were calculated, in a supercell of 48 atoms whose images lie 11.2 Å apart. There, at one mean-value k-point, away from Γ, VASP relaxed 13 defect structures with PBEsol, and then, with r²SCAN+rVV10, the best at each charge that the defect held. A relaxation stops, often at its first step in the second functional, once it is predicted to gain under 4 meV more in the first or 8 meV in the second, and that gain is counted. One that runs out of steps may have up to 50 meV left. The size correction (after Kumagai and Oba) uses a static permittivity of 7.9.", "Only the nearest neighbours are listed, so longer bonds may be left out.", "The remaining notes are on the crystal's structure and ground state.", "The gap in r²SCAN+rVV10 is typically 20 to 30% too narrow, by our tests.", "With spin–orbit coupling a gap in r²SCAN+rVV10 is usually too narrow, so it needn't be nearer the real one than the gap without."], "caution": "Some of these results are doubtful; see the notes after them.", "structure": {"cell": {"a": 6.458}, "sites": [["Mg", "3c", 0, 0.5, 0.5], ["Cd", "1a", 0, 0, 0], ["Te", "4e", 0.253, 0.253, 0.253]], "relaxed_in": "r²SCAN+rVV10", "starting_structure": "an ordered model of a disordered alloy, made by putting other elements into a structure from the Materials Project or the Crystallography Open Database and relaxing it with the learned potential PET-OMat"}, "values": {"host_band_gap_eV": 2.75, "stable_charges": [2, 0, -1], "transition_levels": [{"charges": "+2/0", "above_valence_band_eV": 1.48, "below_conduction_band_eV": 1.28}, {"charges": "0/-1", "above_valence_band_eV": 2.57, "below_conduction_band_eV": 0.19}]}, "ground_state": {"method": "r²SCAN+rVV10", "program": "our DFT code", "energy_above_hull_meV_per_atom": 2, "magnetic_order": "none"}, "notes_on_the_results": {"notes": ["VASP then relaxed the perfect cell and five of the defect's structures in HSE06, on the same lattice but without dispersion forces. The perfect cell's atoms hardly moved. The valence-band top is the perfect cell's highest level, moved by r²SCAN's step from its k-point to the true top, and the gap of 2.8 eV is HSE06's by our DFT code. These values leave out spin–orbit coupling, which narrows the ground state's gap by 0.26 eV.", "With r²SCAN+rVV10, VASP also relaxed the states that are stable or nearly so in a larger supercell, of 96 atoms whose images lie 15.8 Å apart, and corrected them likewise. That changed their energies by −0.03 eV at +2, −0.01 eV at +1, −0.03 eV at 0, −0.01 eV at −1 and +0.01 eV at −2. HSE06 wasn't run in that cell, and its energies at those charges are given the same changes.", "As the Fermi level rises through the gap, the defect's charge goes from +2 to 0, then −1. (+2/0) lies 1.48 eV above the valence-band top and 1.28 eV below the conduction-band bottom. It takes more than one electron at once (negative U), and there the charge +1 lies 0.37 eV higher. (0/−1) lies 2.57 eV above the valence-band top and 0.19 eV below the conduction-band bottom.", "Counting from the valence-band top, the study from r²SCAN+rVV10's energies, in the same gap, has (+2/0) at 1.29 eV; (0/−1) at 2.46 eV.", "At a charge of +2, its 3 nearest Mg (at first 2.79 Å away) move about 0.7 Å outwards, and its nearest Cd (at first 2.83 Å away) moves about 0.7 Å outwards. At a charge of 0, one Cd atom nearby moves 1.1 Å towards the site, and then has 3 Te at 3.09 to 3.12 Å and 3 Mg at 3.49 to 3.59 Å. At a charge of −1, with one unpaired electron and 46% of the atoms' spin on one Cd and two Mg, one Cd atom nearby moves 1.2 Å towards the site, and then has 3 Mg at 3.03 to 3.54 Å and 3 Te at 3.08 to 3.31 Å.", "The defect's own relaxation in HSE06 gained 0.01 eV at +2, 0.01 eV at +1, 0.01 eV at 0, 0.01 eV at −1 and 0.02 eV at −2.", "The following capture's numbers are only for information, and aren't settled, since one of its two states isn't counted as stable. At a charge of +1 the defect can capture an electron from the conduction-band bottom, which frees 1.65 eV. The atoms then move, by 10.2 amu^½ Å in mass-weighted distance, and give 1.07 eV to phonons, so the emission peaks at 0.58 eV. Of that relaxation, 0.09 eV is the correction for the cell's size, mostly for the ions' polarisation beyond it. The motion and its forces are only those within the cell. By the forces that set off that motion, the phonons' mean energy is 13 meV, and so the Huang–Rhys factor is 85. That makes the band 0.27 eV wide at half its height in the cold, and 0.56 eV at 300 K. The two states' parabolas cross 0.08 eV up, which is the classical barrier to capture without light. Any error in HSE06's gap passes into these energies. This capture is at the level (+1/0), 1.11 eV above the valence-band top and 1.65 eV below the conduction-band bottom. That isn't among the levels above, since the state at a charge of +1 misses being stable by 0.37 eV where it comes nearest. In that state, with one unpaired electron and 42% of the atoms' spin on one Cd, its 3 nearest Mg (at first 2.79 Å away) move about 0.3 Å outwards, and its nearest Cd (at first 2.83 Å away) moves about 0.35 Å inwards.", "HSE06 often makes so wide a gap too narrow, by a few tenths of an eV or, in the widest, by over 2 eV, so levels may lie further from one edge or both than is given, and one just inside the true gap may be missed."]}, "run_times": {"this_property": ["Our DFT code, r²SCAN single point, 2 runs (8 atoms): 12 s (32 k-points) and 12 s (128 k-points) on 4 vCPUs (Intel Xeon).", "Our DFT code, r²SCAN single point with band energies, 3 runs (8 atoms): from 7 s (5×5×5 k-mesh, bands at 4 k-points) to 13 s (32 k-points, bands at 19 k-points) on 4 vCPUs (Intel Xeon), summing to 28 s.", "Our DFT code, HSE06 single point (8 atoms, 32 k-points): 16 s on 16 vCPUs (AMD EPYC).", "Our DFT code, r²SCAN DFPT Γ-point phonons, permittivity and Born charges with their ground state (8 atoms, 54 k-points, further k-points of its own for the field's response): 99 s on 4 vCPUs (Intel Xeon 6975P-C).", "pydefect, finite-size charge corrections, 23 runs: 2 to 3 s each on 4 vCPUs (AMD EPYC), summing to 50 s.", "Its runs, timed or not, include those on the perfect crystal, and the semilocal search for the defect's structures."]}}